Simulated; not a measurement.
{"formula": "Ca3GaO", "space_group": "Pm-3m", "property": "surface energy and work function", "of": {"face": "(1 1 0)", "terminations": ["0.5 Ca (out of 2 Ca), with CaGaO at 1.70 Å beneath it as cut", "1.5 Ca (out of 2 Ca), with CaGaO at 1.70 Å beneath it as cut"]}, "method": {"name": "r²SCAN on a slab", "program": "dft", "known_error": "In our r²SCAN tests on four faces of Fe and Ni, work functions were 0.25 to 1.0 eV too low, and Fe's mean surface energy matched measurement; other magnets' are untested."}, "notes": ["The slab was started in the crystal's magnetic order, and no other was tried at the face.", "The surface stress is rough: in our test on one face of a metal, it went from 0.8 to 1.9 N/m with the mesh and the thickness.", "The cut shares one plane's atoms unevenly between the two sides, and a face that ends in a whole plane can have very different values.", "The cut breaks 18.8 Ca–Ga (3.36 to 3.40 Å) and 6.3 Ca–O (2.41 Å) bonds per nm², for the two new faces together.", "The slab's two sides differ, so its energy and stress are their means, and any pair of numbers is in the order of the terminations.", "The slab is bare and stoichiometric. A learned potential (PET-OMat) chose its cut and starting positions, from which r²SCAN relaxed it, with its middle held. A reconstruction may have been missed, and no other thickness was tried.", "The remaining notes are on the crystal's structure and ground state.", "r²SCAN can give a metal moments that are too large, or that the real one lacks, and can choose the wrong order."], "caution": "The crystal's structure or ground state is in some doubt; see the notes after the results.", "structure": {"cell": {"a": 4.772}, "sites": [["Ca", "3c", 0, 0.5, 0.5], ["Ga", "1a", 0, 0, 0], ["O", "1b", 0.5, 0.5, 0.5]], "relaxed_in": "r²SCAN", "starting_structure": "a calculated one, made by putting other elements into a structure from the Materials Project or the Crystallography Open Database and relaxing it with the learned potential PET-OMat", "slab": {"atoms": 80, "thickness_A": 13.6, "surface_cell": {"a": 6.8, "b": 18.78, "gamma": 90.0}}}, "values": {"mean_surface_energy_J_per_m2": 1.05, "work_function_eV": [3.04, 3.0], "mean_tensile_surface_stress_averaged_over_directions_N_per_m": 0.2, "outer_atoms_move_out_from_slab_middle_A": [{"Ca": -0.08}, {"Ca": -0.1}]}, "ground_state": {"method": "r²SCAN", "program": "dft", "energy_above_hull_meV_per_atom": 14, "magnetic_order": "antiferromagnetic"}, "notes_on_the_results": {"notes": ["Another cut of this face gives 1.04 J/m², as the mean of its two sides.", "The remaining notes are on the crystal's structure and ground state.", "In its magnetic order, a distortion strains the crystal by up to 1.7%, which is averaged out in the structure that is given."]}, "run_times": {"this_property": ["The learned potential PET-OMat, first guess at the structure, which DFT may not use (20 atoms): 8 s on 4 vCPUs (Intel Xeon).", "The learned potential PET-OMat, screening and relaxations of candidate slabs, 4 runs: from 39 s (at most 96 atoms, 1 face) to 88 s (at most 96 atoms, 5 faces) on 16 vCPUs, summing to 4.5 min.", "r²SCAN relaxation in a fixed cell, 5 runs (spin-polarised, cell with vacuum): from 73 s (20 atoms, 64 k-points, 5 steps) to 25 min (60 atoms, 16 k-points, 5 steps) on 16 vCPUs, summing to 48 min.", "r²SCAN single point, 8 runs (spin-polarised): from 44 s (20 atoms, 576 k-points) to 15 min (60 atoms, 36 k-points, cell with vacuum) on 16 vCPUs, summing to 42 min.", "Together these used 25 vCPU-hours.", "These runs were for 5 cuts of its faces together."]}}